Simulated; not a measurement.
{"formula": "InSe3", "space_group": "P1", "property": "point defect", "of": {"defect": "F on Se's site", "site": ["Se", "1a", 0.5559, 0.9015, 0.8641]}, "method": {"name": "r²SCAN+rVV10 supercell at one k-point, searched from several starting structures in PBEsol, corrected for its size, and set against HSE06's band edges", "program": "VASP 6.6.1, with our DFT code for the band edges and the permittivity, and pydefect 0.10.1 for the correction"}, "notes": ["Only the nearest neighbours are listed, so longer bonds may be left out."], "caution": "Some of these results are doubtful; see the notes after them.", "structure": {"cell": {"a": 4.102, "b": 7.622, "c": 8.078, "alpha": 67.22, "beta": 84, "gamma": 81}, "sites": [["In", "1a", 0, 0, 0], ["In", "1a", 0.4339, 0.4613, 0.7293], ["Se", "1a", 0.2597, 0.8247, 0.5396], ["Se", "1a", 0.4144, 0.5359, 0.2465], ["Se", "1a", 0.4706, 0.2672, 0.5252], ["Se", "1a", 0.5559, 0.9015, 0.8641], ["Se", "1a", 0.9059, 0.3609, 0.9621], ["Se", "1a", 0.9793, 0.7258, 0.347]], "relaxed_in": "r²SCAN+rVV10", "starting_structure": "a calculated one from the Alexandria database"}, "values": {"host_band_gap_eV": 1.4, "stable_charges": [1, -1], "transition_levels": [{"charges": "+1/-1", "above_valence_band_eV": 0.58, "below_conduction_band_eV": 0.82}], "formation_energy_with_fermi_level_at_valence_band_top_eV": {"+1": 0.46, "0": 1.48, "-1": 1.61}, "formation_energy_with_fermi_level_in_mid_gap_eV": 0.91, "growth_for_these_energies": {"favours_the_defect": "most", "chemical_potentials_from_elements_at_0_K_eV": {"F": -3.21, "Se": 0.0}, "in_equilibrium_with": ["the phases into which the crystal would decompose, in its place", "elemental Se", "solid In₂Se₃ (structure by analogy)", "solid InF₃ from the Materials Project"]}, "capture_of_a_carrier": {"charge_before": 0, "captures": "hole", "zero_phonon_line_eV": 1.03, "relaxation_energy_eV": 0.41, "mean_phonon_energy_meV": 18, "huang_rhys_factor": 22.3, "classical_barrier_to_nonradiative_capture_eV": 0.23, "emission_peak_if_radiative_eV": 0.61, "emission_width_at_300_K_eV": 0.35}}, "ground_state": {"method": "r²SCAN+rVV10", "program": "our DFT code", "energy_above_hull_meV_per_atom": 85, "magnetic_order": "none"}, "notes_on_the_results": {"notes": ["Charges from +1 to −1 were calculated, in a supercell of 48 atoms whose images lie 10.9 Å apart. There, at one mean-value k-point, away from Γ, VASP relaxed 13 defect structures with PBEsol, and then, with r²SCAN+rVV10, the best at each charge that the defect held. A relaxation stops, often at its first step in the second functional, once it is predicted to gain under 4 meV more in the first or 8 meV in the second, and that gain is counted. One that runs out of steps may have up to 50 meV left. The size correction (after Kumagai and Oba) uses a static permittivity of 8.7 to 19.7 by axis. Of three sites it is on the one that is lowest at a charge of +1, by 0.75 and 1.06 eV in PBEsol. Its other charges were started only there, and on another site its levels may differ. Of the six sites that Se has, only three were calculated.", "Aligned by the mean electrostatic potential, HSE06's valence-band top lies 0.29 eV below r²SCAN+rVV10's, and its conduction-band bottom 0.21 eV above r²SCAN+rVV10's, whose gap is 0.90 eV with the supercell's settings. Unless it is said below, a deep level stays put while those edges move, so its depth changes by that edge's shift.", "The level (+1/−1) takes more than one electron at once (negative U), and there the charge 0 lies 0.45 eV higher.", "At a charge of +1, it has 2 In at 2.17 Å, where Se had 2 In at 2.56 Å and 1 Se at 3.06 Å (of which 1 Se is now 3.27 Å away), and lies 1.2 Å off the site. At a charge of −1, it has 2 In at 2.07 to 2.24 Å, where Se had 2 In at 2.56 Å and 1 Se at 3.06 Å (of which 1 Se is now 3.48 Å away), and lies 1.4 Å off the site, and one Se atom has moved 1.3 Å towards the defect's site.", "These energies put the crystal 85 meV per atom above its competing phases of other formulas, so it is taken as level with them, which narrows the chemical potentials' range or fixes them.", "At a charge of 0 the defect can capture a hole from the valence-band top, which frees 1.03 eV. The atoms then move, by 5.6 amu^½ Å in mass-weighted distance, and give 0.41 eV to phonons, so the emission peaks at 0.61 eV. Of that relaxation, 0.06 eV is the correction for the cell's size, mostly for the ions' polarisation beyond it. The motion and its forces are only those within the cell. By the forces that set off that motion, the phonons' mean energy is 18 meV, and so the Huang–Rhys factor is 22. That makes the band 0.21 eV wide at half its height in the cold, and 0.35 eV at 300 K. The two states' parabolas cross 0.23 eV up, which is the classical barrier to capture without light. Any error in HSE06's gap passes into these energies. This capture is at the level (+1/0), 1.03 eV above the valence-band top and 0.38 eV below the conduction-band bottom. That isn't among the levels above, since the state at a charge of 0 misses being stable by 0.45 eV where it comes nearest. In that state, with one unpaired electron and 51% of the atoms' spin on one In and two Se, it has 2 In at 2.11 to 2.22 Å and 1 Se at 3.13 Å, where Se had 2 In at 2.56 Å and 1 Se at 3.06 Å, and lies 1.1 Å off the site. Stiff modes rule the phonons' mean energy, so the Huang–Rhys factor is a lower bound. In our tests in GaN, this method's emission peaks were 0.15 to 0.9 eV too low.", "F₂ is taken as no richer than at 1000 K and 1 bar, and all else is at 0 K. No growth is in equilibrium with so unstable a crystal. Its own atoms' chemical potentials are on average 0.08 eV higher than those that are used, and one element's may be many times that, which would shift the formation energies, but not the levels.", "The remaining notes are on the crystal's structure and ground state.", "Another structure of this formula, one from Alexandria in space group P1 too but with its atoms arranged differently, lies 22 meV per atom below the crystal.", "At its size, the gap in r²SCAN+rVV10 is typically 20 to 40% too narrow, by our tests, and can be under half the real one."], "on_the_method": {"known_error": "Twenty donors' levels were 0.15 eV from measured ones on average, but the seven deeper than 0.1 eV were 0.4 off and the worst 1.4; formation energies were 0.5 eV off for Schottky and Frenkel pairs, nearly all in halides, and a like calculation of neutral oxygen vacancies was 0.8 eV off."}}, "run_times": {"this_property": ["Our DFT code, r²SCAN single point (8 atoms, 48 k-points): 16 s on 4 vCPUs (AMD EPYC).", "Our DFT code, r²SCAN single point (8 atoms, 180 k-points): 14 s on 16 vCPUs (AMD EPYC).", "Our DFT code, r²SCAN single point with band energies (8 atoms, 96 k-points, bands at 298 k-points): 22 s on 16 vCPUs (AMD EPYC).", "Our DFT code, r²SCAN single point with band energies (8 atoms, 96 k-points, bands at 22 k-points): 32 s on 4 vCPUs (AMD EPYC).", "Our DFT code, HSE06 single point with band energies (8 atoms, 72 k-points, bands at 5 k-points): 6.3 min on 16 vCPUs (Intel Xeon).", "Our DFT code, r²SCAN single point with band energies (8 atoms, 96 k-points, bands at 4 k-points): 28 s on 4 vCPUs (Intel Xeon).", "Our DFT code, r²SCAN DFPT Γ-point phonons, permittivity and Born charges with their ground state (8 atoms, 96 k-points, further k-points of its own for the field's response): 4.1 min on 16 vCPUs (Intel Xeon).", "pydefect, finite-size charge corrections, 14 runs: 2 to 3 s each on 4 vCPUs, summing to 29 s.", "Its runs, timed or not, include those on the perfect crystal, and any on an element, but not those behind its hull of competing phases."]}}